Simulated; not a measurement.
{"formula": "SrGeF4", "space_group": "P4/nmm", "property": "refractive index and optical absorption", "method": {"name": "r²SCAN+rVV10 by independent particles, moved to HSE06's gap, without excitons, local fields, phonons or spin–orbit coupling", "program": "dft", "known_error": "In our tests on 54 crystals with direct gaps over 1.2 eV, it missed the refractive index measured below the gap by 3% on average, while Abbe numbers were about a quarter too high, and absorption near the edge was often only half the measured."}, "notes": ["Local fields would lower the index and the absorption most for light polarised perpendicular to its layers. In our tests on four layered semiconductors, that index less the one within the layers was 0.2 to 0.6 too high, so a large birefringence may be half the real one, and a small one many times too small or of the wrong sign.", "The onsets rest on HSE06's gap, which is too narrow in such halides, and leave out excitons, which lower a real edge and so take back part of that error. In our tests on five, that gap lay from 1.5 eV under the measured edge of absorption to 0.3 above it.", "The remaining notes are on the crystal's structure and ground state.", "The gap of a halide in r²SCAN+rVV10 is typically 25 to 35% too narrow, by our tests."], "values": {"refractive_index_at_long_wavelengths": 1.69, "electronic_permittivity": 2.87, "refractive_index_at_589_nm": 1.72, "refractive_index_at_589_nm_by_polarisation": {"across c": 1.75, "along c": 1.66}, "birefringence_at_long_wavelengths": 0.075, "birefringence_at_589_nm": 0.087, "abbe_number": 34, "onset_of_direct_absorption_at_1_per_μm_eV": 5.32, "onset_above_band_gap_eV": 0.0, "onset_of_direct_absorption_at_10_per_μm_eV": 5.34, "direct_absorption_at_589_nm_per_μm": 0, "efficiency_of_an_ideal_solar_cell_0.5_μm_thick_by_direct_absorption_percent": 0.0}, "structure": {"origin_choice": 2, "cell": {"a": 4.139, "c": 9.845}, "sites": [["Sr", "2c", 0.25, 0.25, 0.1365], ["Ge", "2c", 0.25, 0.25, 0.6253], ["F", "2a", 0.75, 0.25, 0], ["F", "2c", 0.25, 0.25, 0.8145], ["F", "4f", 0.75, 0.25, 0.3205]], "relaxed_in": "r²SCAN+rVV10", "starting_structure": "a guess, made by putting other elements into a known structure and scaling its cell"}, "ground_state": {"method": "r²SCAN+rVV10", "program": "dft", "energy_above_hull_meV_per_atom": 86, "magnetic_order": "none"}, "notes_on_the_results": {"notes": ["Every transition is moved up by 0.74 eV, which makes the least direct gap 5.32 eV, as in HSE06. That is also its band gap.", "The transition across r²SCAN+rVV10's least direct gap, at M, is allowed: its Kane energy 2|p|²/m is 3.58 eV, as a mean over polarisations (5.4 across c and 0.00 along c). Several states lie at each end, and the Kane energy is summed over those at one end.", "Some polarisation reaches 1 per μm at 5.32 eV, and at 6.05 eV all of them do, a spread of 0.73 eV. By axis, it is first reached at 5.32 eV across c and 6.05 eV along c.", "Up to 12 eV, the mean ε₂, smoothed by 0.1 eV, has peaks of 4.2 at 6.2 eV, 2.9 at 7.5 eV and 2.1 at 9.5 eV."]}, "run_times": {"this_property": ["HSE06 single point with band energies (12 atoms, 36 k-points, bands at 3 k-points): 12 s on 16 vCPUs (AMD EPYC).", "r²SCAN+rVV10 single point with independent-particle optics (12 atoms, 100 k-points, 50-point k-mesh for the optics, 99 bands, k·p interpolation between the k-points): 29 s on 4 vCPUs (AMD EPYC).", "r²SCAN+rVV10 single point with independent-particle optics (12 atoms, 100 k-points, 1 k-point for the optics, 34 empty bands): 12 s on 4 vCPUs (AMD EPYC).", "Together these used 5.9 vCPU-minutes."]}}